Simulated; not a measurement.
{"material": "amorphous In₈Se₅₆S₃₆", "nominal_atomic_percent": {"In": 8.0, "S": 36.0, "Se": 56.0}, "how_its_cells_were_made": "A learned potential (a NEP) cooled 6 melts of about 100 atoms (starting temperature 1200 K) at 0.7 K/ps, under 0.3 GPa, and another, PET-MAD, annealed them. VASP, in r²SCAN+rVV10 without spin, then relaxed each glass's atoms and volume at 0 K. The melts were cooled under a load, which was chosen to bring six trial glasses near their measured densities. So fast a quench leaves more disorder than a real glass has, and the composition may really crystallise or unmix.", "cell": "Number 5 of 6. One cell's values scatter about the glass's.", "atoms_in_the_cell": {"In": 8, "S": 36, "Se": 56}, "structure": {"method": "A learned potential's quench, last relaxed in r²SCAN+rVV10 by our DFT code.", "cubic_cell_side_angstrom": 14.277, "positions_angstrom": {"In": [[8.38, 1.42, 5.14], [2.11, 11.0, 2.05], [3.46, 7.7, 3.04], [3.67, 10.41, 5.4], [8.41, 12.54, 6.84], [5.34, 12.98, 8.77], [5.84, 13.13, 3.91], [6.1, 9.87, 2.17]], "S": [[0.58, 0.32, 11.7], [1.13, 5.67, 5.14], [6.75, 14.25, 12.21], [13.94, 11.5, 1.63], [1.7, 11.04, 12.81], [11.5, 14.06, 0.43], [6.64, 11.03, 9.99], [12.35, 1.94, 10.0], [11.36, 10.93, 6.2], [14.2, 2.08, 2.73], [6.19, 12.29, 1.21], [6.35, 5.04, 10.27], [7.57, 6.39, 6.03], [10.93, 5.9, 1.58], [11.98, 7.6, 1.82], [4.72, 4.97, 4.96], [8.18, 12.86, 12.89], [9.96, 13.93, 5.63], [1.57, 7.0, 6.67], [12.24, 1.4, 13.7], [13.06, 4.75, 13.38], [0.09, 0.04, 2.97], [6.71, 4.66, 5.33], [14.04, 6.31, 12.57], [5.13, 1.69, 7.46], [9.27, 3.36, 2.09], [10.58, 7.32, 8.65], [11.99, 5.93, 5.26], [11.27, 8.75, 12.45], [4.26, 9.28, 11.42], [10.74, 7.54, 5.32], [5.94, 12.19, 6.46], [2.28, 12.44, 14.18], [6.48, 1.37, 13.61], [7.76, 3.95, 0.84], [11.06, 0.4, 2.34]], "Se": [[8.37, 12.35, 1.67], [10.02, 11.9, 10.05], [10.11, 13.36, 12.01], [13.88, 11.43, 12.21], [12.83, 2.78, 5.7], [12.48, 10.13, 13.7], [0.09, 10.05, 8.22], [3.17, 9.84, 8.0], [4.59, 4.2, 12.92], [13.46, 8.85, 10.09], [5.64, 9.18, 9.57], [4.32, 1.04, 9.39], [3.38, 4.41, 8.27], [3.13, 2.01, 1.24], [3.26, 12.57, 3.98], [3.81, 9.23, 0.93], [7.73, 8.15, 13.22], [8.96, 1.09, 2.22], [1.53, 5.83, 8.56], [13.75, 6.66, 3.98], [1.96, 2.94, 3.04], [0.28, 1.94, 10.23], [0.93, 14.26, 6.58], [10.94, 5.38, 13.69], [2.92, 11.9, 8.99], [5.19, 5.9, 8.56], [12.93, 9.45, 6.44], [12.69, 6.82, 9.17], [4.53, 6.42, 13.63], [8.79, 7.19, 4.33], [7.94, 11.4, 3.81], [13.62, 13.74, 5.01], [0.58, 2.44, 6.67], [12.09, 12.68, 9.27], [7.34, 1.88, 7.88], [11.72, 0.55, 8.38], [3.27, 7.42, 11.84], [10.77, 9.59, 2.08], [9.3, 6.75, 10.3], [8.38, 4.63, 9.59], [1.12, 6.02, 1.61], [4.44, 5.32, 2.77], [8.04, 3.01, 13.17], [7.98, 14.12, 8.96], [12.54, 10.68, 3.14], [5.46, 8.75, 4.54], [0.79, 7.53, 14.27], [0.16, 1.14, 13.71], [6.07, 1.38, 4.01], [9.25, 9.71, 12.37], [1.62, 9.19, 4.15], [9.77, 3.64, 5.17], [9.58, 10.27, 7.38], [7.85, 8.13, 1.29], [2.56, 3.23, 13.58], [10.95, 3.41, 7.17]]}}, "density": {"method": "The volume that VASP's r²SCAN+rVV10 gave after the learned potential's quench.", "known_error": "It was about 4% under the measured density in 32 chalcogenide glasses and films.", "g_per_cm3": 3.71}, "thermal_conductivity": {"method": "Calculated by the harmonic theory of Allen and Feldman, in r²SCAN+rVV10 without spin, by our plane-wave PAW DFT code. That relaxed the cell's atoms again at its volume, to 0.003 eV/Å, and found its force constants by perturbation theory, at 300 eV and Γ. They were interpolated to 4×4×4 wavevectors. The long-ranged forces of the Born charges are left out in this cell, where the filled and empty levels at that k-point, which may be a defect's, lie within 0.5 eV, and the levels there are smeared by 0.05 eV. A mode's diffusivity sums its couplings to the others by the heat flux, and we gave that sum's delta function a Gaussian's standard deviation of 0.42 meV, which is four spacings of the lower half of the modes. The modes have Bose–Einstein statistics, and the structure is frozen at every temperature. Anharmonicity, the long free paths of sound waves, any electrons' heat and a film's interfaces are left out.", "known_error": "It usually reads low, and it failed its check on changes. For about 35 chalcogenide glasses and films at room temperature, it gave a median of about 0.75 of the measured value, and 0.6 to 1.15 for eight in ten. Most bulk selenides read about 0.7, as did Ge₂Sb₂Te₅, the best-measured film, while one laboratory's films and two Te-rich glasses mostly read high. It followed the changes among bulk Ge–Ga–Se glasses, but among like tellurides it did worse than assuming none. Other temperatures are unchecked, and many such glasses soften or crystallise below 600 K.", "at_300_k_w_per_m_k": 0.126, "along_x_y_and_z_at_300_k_w_per_m_k": [0.141, 0.112, 0.127], "by_temperature_w_per_m_k": {"100 K": 0.118, "150 K": 0.123, "200 K": 0.125, "250 K": 0.126, "300 K": 0.126, "400 K": 0.127, "500 K": 0.127, "600 K": 0.127}}, "run_times": ["r²SCAN+rVV10 relaxation, perturbation theory and Allen–Feldman sums in our DFT code (100 atoms): 788 s on 16 vCPUs (AMD EPYC)."]}